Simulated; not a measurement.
{"step": "CH3NH* → CH3N* + H*", "face": "NiSi(111)", "about": "Part of a network of reactions for the thermal atomic layer deposition of NiSi on itself. The slab was cut from the crystal at rev-vdW-DF2's lattice (a = 5.156, b = 3.364, c = 5.600 Å), and is 8.2 Å thick, with its lowest 57% of atoms held and Ni and Si outermost. In rev-vdW-DF2 it had the lowest surface energy, by only 1 to 3%, of 39 endings of 9 low-index faces that aren't polar, each in its smallest cell, at chemical potentials midway between those of the film's equilibria with its two neighbouring solids. In rev-vdW-DF2's tests of this slab with Cl, CO and an adatom, a finer k-mesh than the energies' moved an energy of adsorption by up to 0.01 eV (0.8%), a wider cell (where the site was the same) by 0.009 eV (0.7%), and more held layers by 0.03 eV (2.3%), where the percentages are of those energies' mean size.", "method": "Plane-wave PAW DFT in our DFT code. rev-vdW-DF2 made the structures and vibrations, from starts that learned potentials proposed, and r²SCAN+rVV10, optB88-vdW and RPBE are single points on those structures. optB88-vdW is close kin to rev-vdW-DF2, so their agreement shows little, and RPBE has no dispersion, so it binds large fragments too weakly. A star marks what is adsorbed. Each fragment is alone in its cell on a clean face, where a film that grows is crowded and rough. Energies are electronic, with no zero-point energy unless they say so. The slab is Ni42Si48, with its lowest 51 atoms held, in a cell of 1.16 nm² by 25 Å, with a dipole correction. Its k-mesh is 2×2 shifted for structures and 3×3 shifted for energies, which are extrapolated from a Gaussian smearing of 0.2 eV. Each energy had a search for lower electronic states. rev-vdW-DF2's also tested for a magnet, and the other methods have spin only where it found one. Wavenumbers are with the slab held still, so by the reduced mass the stretch of a bond to one of its atoms is too low, by up to about half where that atom is much the lighter. Reactants and products are each at their lowest found, and apart, from runs that aren't among those timed here. Atoms count as bonded within 1.22 times the sum of their covalent radii plus 0.1 Å, and hollows of different stacking aren't told apart.", "search": "The learned potential PET-MAD began 18 scans and 40 guesses with the bonds half made, and refined the lowest, which it also tried at 24 other places. Another learned potential climbed from 32 copies of the lowest tops. DFT tried 2 of the lowest paths, and a lower one may exist. Moves between sites and conformers are taken to be faster than the step. One calculator jumped between all these structures, which is the likely cause of any warning on its trajectory's energy.", "known_errors": ["Against 15 barriers of small molecules on Ru, Rh, Ir and NiAl, derived from measurements (three are those of functionals that match molecular beams, one of them RPBE), the mean absolute error was 0.41 eV (46% of the mean size) in rev-vdW-DF2, 0.50 (55%) in r²SCAN+rVV10, 0.35 (39%) in optB88-vdW and 0.16 (18%) in RPBE. On average rev-vdW-DF2 put the 7 from the gas 0.56 eV (77%) too low, the 5 splittings on the surface 0.29 eV (31%) too low and the 3 recombinations 0.28 eV (22%) too high. In rev-vdW-DF2, 29 differences between them of over 0.2 eV (0.87 on average) were 58% off, and 86% had the right sign. So rev-vdW-DF2 missed our pass mark (0.2 eV and 25%, with differences under 50% off and 85% right in sign). RPBE met it. Trends between faces are barely tested. No measured case had a halogen, a precursor or a large ligand, or was on Mo or a silicide.", "A random 162 steps were searched again on PET-MAD alone, about three times as hard and from another seed. In rev-vdW-DF2 its top was over 0.1 eV lower (about 14% of a typical barrier) in 24, and that much higher in 11. Only 10 of the lower ones were converged saddles that lead to the products, and those were at most 0.5 eV lower.", "As a test of the program alone, VASP made r²SCAN+rVV10 single points on the same structures for 1099 steps of smaller fragments without spin. Its barriers differed from our DFT code's by a mean 0.004 eV (0.6% of their mean size), and by at most 0.03."], "outcome": "The top is a saddle that was converged on DFT's forces, with a negative curvature along its mode. DFT relaxations from its two sides gave the structures before and after it. Those could stop at 0.05 eV/Å, so either may be a shelf and no true minimum.", "top_above_the_reactants_eV": {"rev-vdW-DF2": 0.73, "r²SCAN+rVV10": 0.79, "optB88-vdW": 0.78, "RPBE": 0.95, "range": "0.22 eV, 27% of their mean size (0.06 eV without RPBE)"}, "reaction_energy_eV": {"rev-vdW-DF2": -0.3, "r²SCAN+rVV10": -0.36, "optB88-vdW": -0.32, "RPBE": -0.09, "range": "0.27 eV, 101% of their mean size (0.06 eV without RPBE)", "signs": "agree"}, "rates": {"about": "By transition-state theory, at kT/h over the highest in free energy of the top and the two sides, with no tunnelling, diffusion or count of equivalent paths. Where two fragments meet, a constant is per site, and is to be multiplied by both coverages. The adsorbate's atoms vibrate harmonically on a rigid slab, with imaginary modes and those under 50 cm⁻¹ raised to that, which understates the entropy of what is loosely bound.", "°C": [200, 300, 400], "forward": {"rev-vdW-DF2_zero_point_change_to_the_top_eV": -0.16, "rev-vdW-DF2_prefactor_over_the_top_at_300_°C_per_s": "6.7e+11", "log10_rate_constant_per_s": {"rev-vdW-DF2": [5.8, 6.8, 7.6], "r²SCAN+rVV10": [5.1, 6.3, 7.1], "optB88-vdW": [5.3, 6.4, 7.3], "RPBE": [3.4, 4.9, 5.9], "range": [2.4, 1.9, 1.7], "range_without_RPBE": [0.7, 0.5, 0.5]}}, "backward": {"rev-vdW-DF2_zero_point_change_to_the_top_eV": -0.06, "rev-vdW-DF2_prefactor_over_the_top_at_300_°C_per_s": "6.1e+12", "log10_rate_constant_per_s": {"rev-vdW-DF2": [2.4, 4.3, 5.6], "r²SCAN+rVV10": [1.1, 3.2, 4.6], "optB88-vdW": [1.7, 3.7, 5.0], "RPBE": [2.4, 4.2, 5.5], "range": [1.3, 1.1, 1.0], "range_without_RPBE": [1.3, 1.1, 1.0]}}}, "in_rev-vdW-DF2": {"apart": {"CH3NH*": "N to 1 Si", "CH3N*": "N to 2 Si", "H*": "H to 1 Si"}, "along_the_path": {"before": {"eV_against_the_top_on_the_structures_mesh": -0.69, "parting_N5–H6_Å": 1.04, "bonded": "N to 2 Si"}, "top": {"eV_against_the_top_on_the_structures_mesh": 0.0, "parting_N5–H6_Å": 1.47, "bonded": "N to 2 Si; H to 1 Si"}, "after": {"eV_against_the_top_on_the_structures_mesh": -1.02, "parting_N5–H6_Å": 2.97, "bonded": "N to 2 Si; H to 1 Si"}}, "at_the_top": {"bonds_to_the_slab_Å": {"N5–Si(s)": [1.82, 1.86], "H6–Si(s)": [1.74]}, "own_bonds_Å": {"C1–H2": 1.1, "C1–H3": 1.1, "C1–H4": 1.1, "C1–N5": 1.47}, "bader_charge_e": -1.28, "bader_charges_e": {"C1": 0.31, "H2": 0.03, "H3": 0.02, "H4": 0.02, "N5": -1.66, "H6": -0.01}, "work_function_eV": {"clean": 4.92, "with_it": 4.54}, "largest_move_of_a_slab_atom_Å": 0.17, "wavenumbers_cm-1": "1405i 116 143 163 357 426 493 843 1034 1073 1112 1265 1388 1428 1431 2912 2978 3008", "structure_Å": "C1 0.00 0.00 2.23; H2 -0.54 0.84 2.69; H3 -0.70 -0.84 2.09; H4 0.81 -0.33 2.89; N5 0.57 0.42 0.94; H6 1.73 1.30 1.12; Si(s) -0.33 1.40 -0.31; Si(s) 1.42 -0.72 -0.25; Si(s) 2.88 2.08 0.07"}}, "run_times": ["a search for a fragment's poses with the learned potential PET-MAD (96 atoms): 251 s on 16 vCPUs (AMD EPYC).", "a search for a step's saddles with the learned potential PET-MAD (96 atoms): 462 s on 16 vCPUs (AMD EPYC).", "rev-vdW-DF2 search for a saddle and its ends in our DFT code, with the learned potential PET-MAD choosing the steps (96 atoms): 839 s on 16 vCPUs (AMD EPYC).", "rev-vdW-DF2 relaxation of a slab in our DFT code (90 atoms): 40 s on 16 vCPUs (AMD EPYC).", "rev-vdW-DF2 single point on a slab in our DFT code, with a search for lower electronic states, 3 runs (90 to 96 atoms): 27 to 344 s each on 16 vCPUs (AMD EPYC).", "r²SCAN+rVV10 single point on a slab in our DFT code, with a search for lower electronic states, 2 runs (90 to 96 atoms): 126 to 195 s each on 16 vCPUs (AMD EPYC).", "optB88-vdW single point on a slab in our DFT code, with a search for lower electronic states, 2 runs (90 to 96 atoms): 44 to 75 s each on 16 vCPUs (AMD EPYC).", "RPBE single point on a slab in our DFT code, with a search for lower electronic states, 2 runs (90 to 96 atoms): 29 to 57 s each on 16 vCPUs (AMD EPYC).", "searches for saddles and their ends with a learned potential, and not DFT (96 atoms): 16 s on one shared H100.", "rev-vdW-DF2 force constants of an adsorbate by finite differences in our DFT code (96 atoms): 783 s on 16 vCPUs (AMD EPYC)."]}